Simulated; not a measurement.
{"formula": "C12H40As2Mn3N8S8", "space_group": "P-1", "property": "band gap and magnetic moments under pressure", "method": {"name": "r²SCAN+rVV10, from cells of slightly less and more volume with the shape and atoms relaxed, at 0 K", "program": "dft", "known_error": "In our tests of r²SCAN on nine mostly stiff crystals without moments, the gap's dE/d ln V was on average 1.0 eV from the measured one and its dE/dP 7 meV per GPa, though a soft crystal's error per GPa can be many times that, and those tests say nothing of a magnet's slopes."}, "notes": ["The remaining notes are on the crystal's structure and ground state.", "Without a U, the gap in r²SCAN+rVV10 of a compound with moments on an open d shell can be several times too narrow.", "r²SCAN+rVV10 can choose the wrong magnetic order, or give one to a crystal that really has none."], "values": {"gap_slope_with_pressure_meV_per_GPa": null, "gap_slope_with_log_volume_eV": null, "least_direct_gap_slope_with_log_volume_eV": null, "log_moment_slope_with_log_volume": null, "hydrostatic_bulk_modulus_GPa": null}, "structure": {"cell": {"a": 6.904, "b": 10.341, "c": 10.661, "alpha": 87.32, "beta": 87.09, "gamma": 87.47}, "sites": [["N", "2i", 0.1621, 0.1825, 0.9442], ["N", "2i", 0.2189, 0.7967, 0.4409], ["N", "2i", 0.2399, 0.8563, 0.0196], ["N", "2i", 0.3018, 0.7066, 0.6821], ["H", "2i", 0.0122, 0.7378, 0.1976], ["H", "2i", 0.029, 0.6609, 0.5192], ["H", "2i", 0.0734, 0.3798, 0.8994], ["H", "2i", 0.1022, 0.8412, 0.3993], ["H", "2i", 0.1161, 0.4816, 0.6789], ["H", "2i", 0.125, 0.7125, 0.9211], ["H", "2i", 0.1718, 0.6987, 0.7315], ["H", "2i", 0.2233, 0.2162, 0.0214], ["H", "2i", 0.1919, 0.5964, 0.4022], ["H", "2i", 0.2709, 0.1679, 0.8778], ["H", "2i", 0.2636, 0.5238, 0.0449], ["H", "2i", 0.2626, 0.408, 0.559], ["H", "2i", 0.305, 0.8693, 0.1019], ["H", "2i", 0.3321, 0.8018, 0.3761], ["H", "2i", 0.3442, 0.871, 0.9493], ["H", "2i", 0.3641, 0.4406, 0.7028], ["H", "2i", 0.3551, 0.6284, 0.1516], ["H", "2i", 0.4111, 0.6861, 0.7421], ["H", "2i", 0.4638, 0.6109, 0.5446], ["H", "2i", 0.4495, 0.6296, -0.0065], ["Mn", "1a", 0, 0, 0], ["Mn", "2i", 0.3081, 0.9098, 0.6014], ["C", "2i", 0.0188, 0.2819, 0.8993], ["C", "2i", 0.1666, 0.7249, 0.0174], ["C", "2i", 0.179, 0.6616, 0.4807], ["C", "2i", 0.2616, 0.4772, 0.6333], ["C", "2i", 0.3137, 0.6118, 0.5828], ["C", "2i", 0.3174, 0.6206, 0.0537], ["As", "2i", 0.247, 0.1304, 0.296], ["S", "2i", 0.0121, 0.9697, 0.7476], ["S", "2i", 0.2346, 0.325, 0.2195], ["S", "2i", 0.2984, 0.133, 0.4964], ["S", "2i", 0.4948, 0.0135, 0.2219]], "relaxed_in": "r²SCAN+rVV10", "starting_structure": "a measured one from the Crystallography Open Database"}, "ground_state": {"method": "r²SCAN+rVV10", "program": "dft", "energy_above_hull_meV_per_atom": 67, "band_gap_eV": 1.12, "magnetic_order": "antiferromagnetic"}, "notes_on_the_results": {"notes": ["Under pressure the structure rearranges, with atoms moving by up to 0.13 Å, so the numbers that follow may be far off, and don't count as results. With 2% less and more volume (steps of 0.02 in ln V), and the shape and atoms relaxed, in the same magnetic order, the pressure changes by +0.31 and −0.24 GPa, which is a bulk modulus of 13.6 GPa. Each 1% of volume changes a by 0.26%, b by 0.64% and c by 0.10%, and the angles too. The r²SCAN+rVV10 gap changes by −20 meV when squeezed and by +16 meV when stretched, so dE/d ln V is 0.90 eV and dE/dP is −65.9 meV per GPa. The least direct gap changes by −19 meV when squeezed and by +15 meV when stretched, so its dE/d ln V is 0.84 eV and its dE/dP is −61.4 meV per GPa. The integral of the spin density's size, which is 0.20 μB per atom, changes by −0.06% when squeezed and by +0.06% when stretched, so d ln m/d ln V is 0.03."]}, "run_times": {"this_property": ["r²SCAN+rVV10 relaxation in a fixed cell, 11 runs (146 atoms, 36 k-points, spin-polarised): from 2.3 min (3 steps) to 6.9 min (9 steps) on 16 vCPUs (AMD EPYC), summing to 49 min.", "r²SCAN+rVV10 single point with band energies, 3 runs (146 atoms, 36 k-points, bands at 35 k-points, spin-polarised): 2.8 to 3.3 min each on 16 vCPUs (AMD EPYC), summing to 9.2 min.", "Together these used 15 vCPU-hours."]}}